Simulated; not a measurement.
{"material": "R3m KNO₃(11-20) on P4/nmm SmSF(001)", "family": "junctions of semiconductors and insulators", "design": {"substrate": "SmSF", "film": "KNO3", "fit": 1}, "method": "One abrupt interface between two stoichiometric slabs in vacuum, at 0 K, with the film strained to the substrate. Indices are on the axes of each space group's standard setting. Each crystal was relaxed beforehand in r²SCAN+rVV10 in VASP. The learned potential PET-MAD ranked its faces and endings, and with D3 chose the arrangement, and but for magnetic metals and some other magnets set the film's thinning and inner displacements and each slab's far face, which DFT holds as they are. r²SCAN+rVV10 in our DFT code (PAW, 480 eV, dipole correction) relaxed up to 6 Å on each side of the interface, and the same atoms of each slab alone, for up to three pairs of endings. The values are those of the pair with the highest work of separation less the cost of its two cuts, which is the potential's less what the bare slabs gain in DFT. Band edges are those of the unstrained bulk crystals in HSE06, plus any spin–orbit shift from r²SCAN in VASP, lined up by the atoms' potentials in each slab's middle, and followed to the interface along any field there.", "check_against_measurements": {"summary": "The valence offsets were compared with published measurements on 103 pairs, whatever face was measured, and the conduction offsets on 40, many of them derived from measured gaps. They were 0.91 and 0.93 eV off (root mean square). Half of the valence offsets were within 0.38 eV, but 19 missed by over 1 eV, and the worst by 3.9 eV. Sorted afterwards, those with a face that is said to be made neutral by a partly filled plane, or with a warning of a field, did no better than predicting no change, and those with a gap of over 6 eV were about 1.2 eV off. The work and the dipole are unchecked. About a fifth of the library was added after this comparison: most of its magnets, ordered alloys and semimetals, every crystal of over 24 atoms, and those with Pr, Nd or a noble gas.", "properties": {"valence offset": {"bar": "missed, with a mean error in a change of 0.92 eV, against a bar of 0.35 and 1.76 for predicting no change", "least_change_taken_as_resolved": "0.95 eV"}, "conduction offset": {"bar": "missed, with a mean error in a change of 0.70 eV, against a bar of 0.35 and 1.42 for predicting no change", "least_change_taken_as_resolved": "0.95 eV"}}}, "known_limit": "Where our DFT code holds a lanthanide's 4f shell in the core, it uses pslibrary's PAW files with an added f projector. That projector was set by agreement with VASP, so a repeat in VASP isn't wholly independent.", "warnings": ["The 4f electrons of Sm are held in the core, as for a trivalent atom, by pslibrary's PAW files with an added f projector that was set by agreement with VASP.", "Nothing tests how far the two crystals would react in time, or whether this interface could be grown. Other faces, endings or oxygen contents can give very different values."], "caution": "Some of these results are doubtful; see the notes after them.", "substrate": {"formula": "SmSF", "space_group": "P4/nmm", "lattice_lengths_A": [3.866, 3.866, 6.854], "face": "(001)", "cells_in_the_ending": 1, "outer_planes_before_relaxing": "S, Sm at 0.9 Å, F₂ at 2.4 Å", "on_the_relaxed_bare_face": "each element's outermost atom lies at a depth of 0.0 Å for S, 0.9 Å for Sm and 2.5 Å for F", "hse06_gap_eV": 2.04, "r2scan_rvv10_gap_without_spin_orbit_coupling_eV": 1.6, "spin_orbit_coupling_included": true, "bare_ionisation_energy_eV": 7.13, "bare_electron_affinity_eV": 5.09}, "film": {"formula": "KNO3", "space_group": "R3m", "lattice_lengths_A": [5.436, 5.436, 8.236], "face": "(11-20)", "cells_in_the_ending": 1, "outer_planes_before_relaxing": "O, KNO at 1.1 Å, O at 2.2 Å, O at 2.7 Å", "on_the_relaxed_bare_face": "each element's outermost atom lies at a depth of 0.0 Å for O, 0.8 Å for K and 0.9 Å for N", "note": "The lattice lengths are the unstrained crystal's, and the bare levels the strained film's.", "hse06_gap_eV": 5.05, "r2scan_rvv10_gap_without_spin_orbit_coupling_eV": 3.55, "spin_orbit_coupling_included": false, "bare_ionisation_energy_eV": 7.49, "bare_electron_affinity_eV": 2.43}, "fit": "4 cells of KNO₃(11-20) on 7 of SmSF(001), with [1-10-1] along [120], in 104.6 Å² and 266 atoms; the film is strained by +3.7% and −2.4% in the plane and −0.6% along its normal", "values": {"valence_offset_eV": -2.06, "conduction_offset_eV": 0.95, "work_of_separation_J_per_m2": 0.45, "shortest_distance_across_A": 2.46, "interface_dipole_eV": -1.71, "alignment": "straddling (type I), with the lower conduction edge in SmSF and the higher valence edge in SmSF"}, "standard_errors": {}, "definitions": {"valence_offset_eV": "The film's valence edge less the substrate's.", "conduction_offset_eV": "The film's conduction edge less the substrate's.", "work_of_separation_J_per_m2": "The energy to part the interface into two relaxed slabs, with the film still strained.", "shortest_distance_across_A": "The shortest distance between an atom of the substrate and one of the film.", "interface_dipole_eV": "How far joining raises the film's levels against the substrate's, from where a common vacuum level puts them."}, "search": ["the learned potential PET-MAD, with D3's dispersion, relaxed 32 placings, and has a work of separation of 0.54 J/m² for this one", "SmSF ends, before relaxing and in one cell of its face, in S, Sm at 0.9 Å, F₂ at 2.4 Å", "KNO₃ ends, before relaxing and in one cell of its face, in O, KNO at 1.1 Å, O at 2.2 Å, O at 2.7 Å", "the potential has no spin, and was given Y in place of Sm"], "other_endings": [], "bonding": "shortest distance across 2.46 Å (O–Sm, the film's atom first); contacts within 1.17 times their covalent radii and 0.7 Å of both atoms' shortest: O–Sm 4.8 per nm² at 2.46–2.67 Å, K–S 6.7 per nm² at 3.25–3.49 Å, K–Sm 1.9 per nm² at 3.75–3.87 Å", "structure": {"cell_A": [[3.866, 7.732, 0.0], [-11.599, 3.866, 0.0], [0.0, 0.0, 51.84]], "symbols": "S Sm F F Sm S S Sm F F Sm S S Sm F F Sm S S Sm F F Sm S S Sm F F Sm S S Sm F F Sm S S Sm F F Sm S S Sm F F Sm S S Sm F F Sm S S Sm F F Sm S S Sm F F Sm S S Sm F F Sm S S Sm F F Sm S S Sm F F Sm S S Sm F F Sm S S Sm F F Sm S S Sm F F Sm S S Sm F F Sm S S Sm F F Sm S S Sm F F Sm S S Sm F F Sm S O K N O O O K N O O O K N O O O K N O O O K N O O O K N O O O K N O O O K N O O O K N O O O K N O O O K N O O O K N O O O K N O O O K N O O O K N O O O K N O O O K N O O O K N O O O K N O O O K N O O O K N O O O K N O O O K N O O O K N O O O K N O O O K N O O O K N O O O K N O O", "substrate_atoms": 126, "positions_from_the_learned_potential_A": [[-5.79, 3.87, 6.8], [-7.72, 5.8, 7.73], [-7.72, 3.87, 9.24], [-5.8, 5.8, 9.24], [-5.8, 3.87, 10.76], [-7.73, 5.8, 11.56], [-5.8, 3.87, 13.58], [-7.73, 5.8, 14.44], [-7.73, 3.87, 16.0], [-5.8, 5.8, 16.0], [-5.8, 3.87, 17.56], [-7.73, 5.8, 18.42], [-5.8, 3.87, 20.44], [-7.72, 5.82, 21.27], [-7.72, 3.89, 22.76], [-5.81, 5.8, 22.86], [-5.83, 3.88, 24.46], [-7.88, 5.83, 25.19], [-5.79, 7.73, 6.8], [-7.72, 9.66, 7.73], [-7.72, 7.73, 9.24], [-5.8, 9.67, 9.24], [-5.8, 7.73, 10.76], [-7.73, 9.67, 11.56], [-5.8, 7.73, 13.58], [-7.73, 9.67, 14.44], [-7.73, 7.73, 16.0], [-5.8, 9.67, 16.0], [-5.8, 7.73, 17.56], [-7.73, 9.67, 18.42], [-5.8, 7.73, 20.44], [-7.75, 9.64, 21.27], [-7.74, 7.74, 22.79], [-5.8, 9.63, 22.76], [-5.81, 7.71, 24.44], [-7.75, 9.65, 25.22], [-1.93, 3.87, 6.8], [-3.86, 5.8, 7.73], [-3.86, 3.87, 9.24], [-1.93, 5.8, 9.24], [-1.94, 3.87, 10.76], [-3.87, 5.8, 11.56], [-1.93, 3.87, 13.58], [-3.87, 5.8, 14.44], [-3.87, 3.87, 16.0], [-1.93, 5.8, 16.0], [-1.93, 3.87, 17.56], [-3.87, 5.8, 18.42], [-1.93, 3.87, 20.44], [-3.89, 5.77, 21.27], [-3.86, 3.88, 22.81], [-1.96, 5.78, 22.71], [-1.9, 3.88, 24.37], [-3.77, 5.81, 25.23], [-1.93, 7.73, 6.8], [-3.86, 9.66, 7.73], [-3.86, 7.73, 9.24], [-5.8, 1.93, 9.24], [-1.94, 7.73, 10.76], [-3.87, 9.67, 11.56], [-1.93, 7.73, 13.58], [-3.87, 9.67, 14.44], [-3.87, 7.73, 16.0], [-1.93, 9.67, 16.0], [-1.93, 7.73, 17.56], [-3.87, 9.67, 18.42], [-1.93, 7.73, 20.44], [-3.87, 9.66, 21.24], [-3.89, 7.68, 22.72], [-5.77, 1.97, 22.72], [-1.95, 7.76, 24.04], [-3.8, 9.6, 25.05], [-9.66, 3.87, 6.8], [0.01, 1.93, 7.73], [-11.59, 3.87, 9.24], [-9.66, 5.8, 9.24], [-9.67, 3.87, 10.76], [0.0, 1.93, 11.56], [-9.67, 3.87, 13.58], [0.0, 1.93, 14.44], [0.0, 0.0, 16.0], [-9.67, 5.8, 16.0], [-9.67, 3.87, 17.56], [0.0, 1.93, 18.42], [-9.67, 3.87, 20.44], [-0.02, 1.92, 21.27], [-7.72, 11.53, 22.71], [-9.65, 5.8, 22.7], [-9.65, 3.84, 24.1], [0.1, 1.75, 25.04], [-9.66, 7.73, 6.8], [0.01, 5.8, 7.73], [0.01, 3.87, 9.24], [1.94, 5.8, 9.24], [1.93, 3.87, 10.76], [-0.0, 5.8, 11.56], [1.93, 3.87, 13.58], [-0.0, 5.8, 14.44], [-0.0, 3.87, 16.0], [1.93, 5.8, 16.0], [1.93, 3.87, 17.56], [-0.0, 5.8, 18.42], [1.93, 3.87, 20.44], [0.02, 5.81, 21.26], [-0.01, 3.87, 22.81], [1.92, 5.79, 22.79], [1.87, 3.87, 24.34], [-0.13, 6.0, 25.04], [1.94, 7.73, 6.8], [-3.86, 1.93, 7.73], [0.01, 7.73, 9.24], [-1.93, 1.93, 9.24], [1.93, 7.73, 10.76], [-3.87, 1.93, 11.56], [1.93, 7.73, 13.58], [-3.87, 1.93, 14.44], [-0.0, 7.73, 16.0], [-1.93, 1.93, 16.0], [1.93, 7.73, 17.56], [-3.87, 1.93, 18.42], [1.93, 7.73, 20.44], [-3.84, 1.97, 21.27], [0.01, 7.81, 22.71], [-1.93, 1.95, 22.8], [1.9, 7.73, 24.47], [-3.88, 1.97, 25.24], [-3.93, 6.51, 45.04], [-3.54, 3.87, 44.19], [-4.69, 6.89, 44.12], [-5.92, 6.66, 44.19], [-4.22, 7.47, 43.11], [-6.66, 9.42, 42.55], [-6.02, 5.82, 41.48], [-7.26, 9.15, 41.48], [-3.53, 4.7, 41.51], [-6.72, 9.41, 40.38], [-4.36, 7.54, 39.86], [-3.61, 3.89, 38.76], [-4.79, 7.12, 38.76], [-5.64, 6.2, 38.75], [-4.36, 7.54, 37.65], [-6.78, 9.48, 37.16], [-6.03, 5.83, 36.05], [-7.2, 9.05, 36.05], [-3.22, 4.26, 36.05], [-6.78, 9.48, 34.95], [-4.36, 7.54, 34.46], [-3.61, 3.89, 33.35], [-4.79, 7.12, 33.35], [-5.64, 6.2, 33.35], [-4.36, 7.54, 32.25], [-6.72, 9.43, 31.68], [-6.07, 5.75, 30.75], [-7.25, 9.16, 30.59], [-3.55, 4.78, 30.65], [-6.65, 9.42, 29.51], [-4.16, 7.96, 28.28], [-3.62, 4.09, 28.01], [-5.15, 7.42, 27.77], [-5.64, 6.38, 28.25], [-5.73, 7.95, 26.78], [0.91, 2.65, 45.04], [-10.3, 3.87, 44.19], [0.14, 3.03, 44.12], [-1.08, 2.8, 44.19], [0.62, 3.6, 43.11], [-1.83, 5.55, 42.55], [-1.18, 1.96, 41.48], [-2.42, 5.28, 41.48], [-10.3, 4.7, 41.51], [-1.89, 5.55, 40.38], [0.47, 3.68, 39.86], [-10.38, 3.89, 38.76], [0.05, 3.25, 38.76], [-0.81, 2.33, 38.75], [0.47, 3.68, 37.65], [-1.94, 5.61, 37.16], [-1.2, 1.96, 36.05], [-2.37, 5.18, 36.05], [-9.99, 4.26, 36.05], [-1.94, 5.61, 34.95], [0.47, 3.68, 34.46], [-10.38, 3.89, 33.35], [0.05, 3.25, 33.35], [-0.81, 2.33, 33.35], [0.47, 3.68, 32.25], [-1.85, 5.59, 31.72], [-1.22, 1.99, 30.69], [-2.44, 5.38, 30.64], [-10.37, 4.74, 30.61], [-1.93, 5.72, 29.55], [0.03, 3.49, 28.57], [-10.58, 4.09, 27.9], [-0.02, 3.74, 27.35], [-1.14, 3.79, 26.77], [1.06, 3.92, 26.73], [-5.86, 2.65, 45.04], [-1.6, 7.74, 44.19], [-6.62, 3.03, 44.12], [-7.85, 2.8, 44.19], [-6.15, 3.6, 43.11], [-8.6, 5.55, 42.55], [-4.08, 9.69, 41.48], [-9.19, 5.28, 41.48], [-1.6, 8.57, 41.51], [-8.66, 5.55, 40.38], [-6.29, 3.68, 39.86], [-1.68, 7.76, 38.76], [-6.72, 3.25, 38.76], [-3.71, 10.06, 38.75], [-6.29, 3.68, 37.65], [-8.71, 5.61, 37.16], [-4.1, 9.69, 36.05], [-9.14, 5.18, 36.05], [-1.29, 8.13, 36.05], [-8.71, 5.61, 34.95], [-6.29, 3.68, 34.46], [-1.68, 7.76, 33.35], [-6.72, 3.25, 33.35], [-3.71, 10.06, 33.35], [-6.29, 3.68, 32.25], [-8.69, 5.52, 31.74], [-4.07, 9.71, 30.61], [-9.26, 5.32, 30.64], [-1.59, 8.62, 30.5], [-8.7, 5.65, 29.57], [-6.29, 3.48, 28.9], [-1.6, 8.05, 27.75], [-6.8, 3.64, 27.76], [-8.01, 3.58, 27.6], [-6.0, 3.84, 26.79], [2.84, 6.51, 45.04], [-8.37, 7.74, 44.19], [2.08, 6.89, 44.12], [0.85, 6.66, 44.19], [2.55, 7.47, 43.11], [-3.77, 1.69, 42.55], [0.75, 5.82, 41.48], [-0.49, 9.15, 41.48], [-8.37, 8.57, 41.51], [-3.82, 1.68, 40.38], [2.41, 7.54, 39.86], [-8.45, 7.76, 38.76], [1.98, 7.12, 38.76], [1.13, 6.2, 38.75], [2.41, 7.54, 37.65], [-3.88, 1.74, 37.16], [0.74, 5.83, 36.05], [-0.44, 9.05, 36.05], [-8.06, 8.13, 36.05], [-3.88, 1.75, 34.95], [2.41, 7.54, 34.46], [-8.45, 7.76, 33.35], [1.98, 7.12, 33.35], [1.13, 6.2, 33.35], [2.41, 7.54, 32.25], [-3.83, 1.7, 31.67], [0.74, 5.81, 30.66], [-4.35, 1.46, 30.56], [-8.36, 8.58, 30.56], [-3.74, 1.76, 29.5], [2.47, 7.5, 29.0], [-8.18, 7.67, 27.94], [1.74, 7.36, 27.99], [0.67, 6.73, 28.08], [2.13, 7.85, 26.9]], "relaxed_positions_A": [[-5.79, 3.87, 6.8], [-7.72, 5.8, 7.73], [-7.72, 3.87, 9.24], [-5.8, 5.8, 9.24], [-5.8, 3.87, 10.76], [-7.73, 5.8, 11.56], [-5.8, 3.87, 13.58], [-7.73, 5.8, 14.44], [-7.73, 3.87, 16.0], [-5.8, 5.8, 16.0], [-5.8, 3.87, 17.56], [-7.73, 5.8, 18.42], [-5.8, 3.87, 20.44], [-7.72, 5.82, 21.3], [-7.71, 3.89, 22.83], [-5.8, 5.8, 22.93], [-5.82, 3.88, 24.52], [-7.85, 5.82, 25.36], [-5.79, 7.73, 6.8], [-7.72, 9.66, 7.73], [-7.72, 7.73, 9.24], [-5.8, 9.67, 9.24], [-5.8, 7.73, 10.76], [-7.73, 9.67, 11.56], [-5.8, 7.73, 13.58], [-7.73, 9.67, 14.44], [-7.73, 7.73, 16.0], [-5.8, 9.67, 16.0], [-5.8, 7.73, 17.56], [-7.73, 9.67, 18.42], [-5.8, 7.73, 20.44], [-7.75, 9.65, 21.29], [-7.74, 7.74, 22.88], [-5.82, 9.63, 22.84], [-5.81, 7.72, 24.51], [-7.73, 9.67, 25.4], [-1.93, 3.87, 6.8], [-3.86, 5.8, 7.73], [-3.86, 3.87, 9.24], [-1.93, 5.8, 9.24], [-1.94, 3.87, 10.76], [-3.87, 5.8, 11.56], [-1.93, 3.87, 13.58], [-3.87, 5.8, 14.44], [-3.87, 3.87, 16.0], [-1.93, 5.8, 16.0], [-1.93, 3.87, 17.56], [-3.87, 5.8, 18.42], [-1.93, 3.87, 20.44], [-3.89, 5.78, 21.3], [-3.86, 3.88, 22.9], [-1.96, 5.77, 22.8], [-1.9, 3.87, 24.46], [-3.77, 5.83, 25.41], [-1.93, 7.73, 6.8], [-3.86, 9.66, 7.73], [-3.86, 7.73, 9.24], [-5.8, 1.93, 9.24], [-1.94, 7.73, 10.76], [-3.87, 9.67, 11.56], [-1.93, 7.73, 13.58], [-3.87, 9.67, 14.44], [-3.87, 7.73, 16.0], [-1.93, 9.67, 16.0], [-1.93, 7.73, 17.56], [-3.87, 9.67, 18.42], [-1.93, 7.73, 20.44], [-3.87, 9.67, 21.28], [-3.9, 7.7, 22.81], [-5.77, 1.98, 22.81], [-1.94, 7.76, 24.18], [-3.82, 9.63, 25.21], [-9.66, 3.87, 6.8], [0.01, 1.93, 7.73], [-11.59, 3.87, 9.24], [-9.66, 5.8, 9.24], [-9.67, 3.87, 10.76], [0.0, 1.93, 11.56], [-9.67, 3.87, 13.58], [0.0, 1.93, 14.44], [0.0, 0.0, 16.0], [-9.67, 5.8, 16.0], [-9.67, 3.87, 17.56], [0.0, 1.93, 18.42], [-9.67, 3.87, 20.44], [-0.01, 1.93, 21.3], [-7.75, 11.55, 22.81], [-9.66, 5.81, 22.8], [-9.65, 3.85, 24.23], [0.08, 1.8, 25.2], [-9.66, 7.73, 6.8], [0.01, 5.8, 7.73], [0.01, 3.87, 9.24], [1.94, 5.8, 9.24], [1.93, 3.87, 10.76], [0.0, 5.8, 11.56], [1.93, 3.87, 13.58], [0.0, 5.8, 14.44], [0.0, 3.87, 16.0], [1.93, 5.8, 16.0], [1.93, 3.87, 17.56], [0.0, 5.8, 18.42], [1.93, 3.87, 20.44], [0.01, 5.8, 21.3], [-0.01, 3.87, 22.87], [1.93, 5.8, 22.87], [1.88, 3.88, 24.43], [-0.09, 5.95, 25.19], [1.94, 7.73, 6.8], [-3.86, 1.93, 7.73], [0.01, 7.73, 9.24], [-1.93, 1.93, 9.24], [1.93, 7.73, 10.76], [-3.87, 1.93, 11.56], [1.93, 7.73, 13.58], [-3.87, 1.93, 14.44], [0.0, 7.73, 16.0], [-1.93, 1.93, 16.0], [1.93, 7.73, 17.56], [-3.87, 1.93, 18.42], [1.93, 7.73, 20.44], [-3.85, 1.96, 21.29], [0.03, 7.8, 22.8], [-1.94, 1.95, 22.88], [1.92, 7.74, 24.49], [-3.89, 1.95, 25.41], [-3.88, 6.43, 45.14], [-3.49, 3.79, 44.29], [-4.64, 6.81, 44.22], [-5.87, 6.58, 44.29], [-4.17, 7.38, 43.21], [-6.62, 9.34, 42.65], [-5.97, 5.74, 41.58], [-7.21, 9.07, 41.58], [-3.48, 4.62, 41.61], [-6.67, 9.33, 40.48], [-4.31, 7.46, 39.96], [-3.56, 3.81, 38.86], [-4.74, 7.03, 38.86], [-5.59, 6.11, 38.85], [-4.31, 7.46, 37.75], [-6.73, 9.39, 37.26], [-5.98, 5.74, 36.15], [-7.15, 8.97, 36.15], [-3.17, 4.18, 36.15], [-6.73, 9.39, 35.05], [-4.31, 7.46, 34.56], [-3.56, 3.81, 33.45], [-4.74, 7.03, 33.45], [-5.59, 6.11, 33.45], [-4.31, 7.46, 32.35], [-6.66, 9.35, 31.85], [-6.05, 5.68, 30.84], [-7.2, 9.08, 30.76], [-3.51, 4.71, 30.81], [-6.62, 9.35, 29.68], [-4.15, 7.93, 28.5], [-3.61, 4.08, 28.14], [-5.13, 7.41, 27.95], [-5.62, 6.34, 28.38], [-5.69, 7.98, 26.98], [0.96, 2.56, 45.14], [-10.25, 3.79, 44.29], [0.19, 2.94, 44.22], [-1.03, 2.71, 44.29], [0.67, 3.52, 43.21], [-1.78, 5.47, 42.65], [-1.13, 1.87, 41.58], [-2.37, 5.2, 41.58], [-10.25, 4.62, 41.61], [-1.84, 5.46, 40.48], [0.52, 3.59, 39.96], [-10.33, 3.81, 38.86], [0.1, 3.17, 38.86], [-0.76, 2.25, 38.85], [0.52, 3.59, 37.75], [-1.89, 5.52, 37.26], [-1.15, 1.88, 36.15], [-2.32, 5.1, 36.15], [-9.94, 4.18, 36.15], [-1.89, 5.53, 35.05], [0.52, 3.59, 34.56], [-10.33, 3.81, 33.45], [0.1, 3.17, 33.45], [-0.76, 2.25, 33.45], [0.52, 3.59, 32.35], [-1.79, 5.48, 31.88], [-1.17, 1.91, 30.75], [-2.41, 5.33, 30.8], [-10.33, 4.64, 30.75], [-1.93, 5.75, 29.73], [0.02, 3.52, 28.83], [-10.56, 4.03, 27.99], [-0.02, 3.75, 27.6], [-1.13, 3.81, 27.02], [1.06, 3.9, 26.97], [-5.81, 2.56, 45.14], [-1.55, 7.66, 44.29], [-6.57, 2.94, 44.22], [-7.8, 2.71, 44.29], [-6.1, 3.52, 43.21], [-8.55, 5.47, 42.65], [-4.03, 9.6, 41.58], [-9.14, 5.2, 41.58], [-1.55, 8.48, 41.61], [-8.61, 5.46, 40.48], [-6.24, 3.59, 39.96], [-1.63, 7.68, 38.86], [-6.67, 3.17, 38.86], [-3.66, 9.98, 38.85], [-6.24, 3.59, 37.75], [-8.66, 5.52, 37.26], [-4.05, 9.61, 36.15], [-9.09, 5.1, 36.15], [-1.24, 8.05, 36.15], [-8.66, 5.53, 35.05], [-6.24, 3.59, 34.56], [-1.63, 7.68, 33.45], [-6.67, 3.17, 33.45], [-3.66, 9.98, 33.45], [-6.24, 3.59, 32.35], [-8.65, 5.41, 31.89], [-4.04, 9.67, 30.68], [-9.23, 5.25, 30.79], [-1.56, 8.56, 30.68], [-8.7, 5.66, 29.73], [-6.2, 3.45, 29.09], [-1.59, 8.02, 27.91], [-6.75, 3.62, 27.96], [-7.97, 3.58, 27.85], [-5.99, 3.8, 26.97], [2.89, 6.43, 45.14], [-8.32, 7.66, 44.29], [2.13, 6.81, 44.22], [0.9, 6.58, 44.29], [2.6, 7.38, 43.21], [-3.72, 1.6, 42.65], [0.8, 5.74, 41.58], [-0.44, 9.07, 41.58], [-8.32, 8.48, 41.61], [-3.77, 1.6, 40.48], [2.46, 7.46, 39.96], [-8.4, 7.68, 38.86], [2.03, 7.03, 38.86], [1.18, 6.11, 38.85], [2.46, 7.46, 37.75], [-3.83, 1.66, 37.26], [0.79, 5.74, 36.15], [-0.39, 8.97, 36.15], [-8.01, 8.05, 36.15], [-3.83, 1.66, 35.05], [2.46, 7.46, 34.56], [-8.4, 7.68, 33.45], [2.03, 7.03, 33.45], [1.18, 6.11, 33.45], [2.46, 7.46, 32.35], [-3.77, 1.61, 31.84], [0.78, 5.7, 30.72], [-4.31, 1.4, 30.72], [-8.3, 8.48, 30.74], [-3.72, 1.71, 29.66], [2.52, 7.38, 29.15], [-8.14, 7.63, 28.05], [1.76, 7.32, 28.14], [0.67, 6.73, 28.23], [2.14, 7.86, 27.08]], "largest_force_eV_per_A": 0.047}, "notes_on_the_results": {"warnings": ["The joined cell has rearranged, moving an atom of O in KNO₃ by 1.9 Å, and another search could end elsewhere.", "Alone, the slab of KNO₃ has rearranged, moving an atom of O by 1.2 Å. Its bare levels are that slab's, and the work is measured against it.", "The calculated cell of KNO₃ differs in shape from its measured one by over 5%, so the fit and the strains may not be the real crystal's.", "In the joined cell, through much of the slab of KNO₃, some distances between neighbours have changed by about 0.4 Å beyond any strain, so it may no longer have the structure that is named."]}, "run_times": ["structure search with the learned potential PET-MAD and D3 (266 atoms): 1,269 s on 16 vCPUs (AMD EPYC).", "r²SCAN+rVV10 potentials and edges of a bulk crystal in our DFT code, 2 runs (5 to 6 atoms): 4 s each on 16 vCPUs (AMD EPYC).", "HSE06 band edges of a bulk crystal in our DFT code (6 atoms): 72 s on 16 vCPUs (Intel Xeon).", "HSE06 band edges of a bulk crystal in our DFT code (5 atoms): 14 s on 16 vCPUs (AMD EPYC).", "r²SCAN+rVV10 relaxation of a slab in our DFT code, 4 runs (126 to 266 atoms): 235 to 3,603 s each on 16 vCPUs (Intel Xeon).", "r²SCAN+rVV10 single point of a slab in our DFT code, 3 runs (126 to 266 atoms): 82 to 453 s each on 16 vCPUs (Intel Xeon)."]}